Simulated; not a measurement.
{"material": "Fm-3m ScS(100) on Pnma SrRuO₃(101)", "family": "joints between two conductors", "design": {"substrate": "SrRuO3", "film": "ScS", "fit": 1}, "method": "One abrupt interface between two stoichiometric slabs in vacuum, at 0 K, with the film strained to the substrate. Indices are on the axes of each space group's standard setting. Each crystal was relaxed beforehand in r²SCAN+rVV10 in VASP. The learned potential PET-MAD ranked its faces and endings, and with D3 chose the arrangement, and but for magnetic metals and some other magnets set the film's thinning and inner displacements and each slab's far face, which DFT holds as they are. r²SCAN+rVV10 in our DFT code (PAW, 480 eV, dipole correction) relaxed up to 6 Å on each side of the interface, and the same atoms of each slab alone, for up to three pairs of endings. The values are those of the pair with the highest work of separation less the cost of its two cuts, which is the potential's less what the bare slabs gain in DFT.", "check_against_measurements": {"summary": "The works were compared with published values for 30 pairs. The 6 pairs of solid elements, whose values rest on estimated surface energies, were 0.27 J/m² off (root mean square), but the 24 of a metal on a carbide, nitride or boride, mostly measured as liquid drops and then raised by 28% (the median by which the solid metals' calculated surface energies exceed their liquids' measured surface tensions), were 1.3 J/m² too high on average, and their differences hardly beat predicting none (1.15 against 1.26 J/m²). The work functions of 41 faces, nearly all of elements, were 0.31 eV off, and 0.11 eV too low on average. Works between other compounds, and the distance, are unchecked. About a fifth of the library was added after this comparison: most of its magnets, ordered alloys and semimetals, every crystal of over 24 atoms, and those with Pr, Nd or a noble gas.", "properties": {"work of separation": {"bar": "missed, with an error in a change of 1.18 J/m², against a bar of 0.45 and 1.44 for predicting no change", "least_change_taken_as_resolved": "1.45 J/m²"}, "contact potential": {"bar": "missed, with an error in a change of 0.41 eV, against a bar of 0.30 and 0.82 for predicting no change", "least_change_taken_as_resolved": "0.45 eV"}}}, "warnings": ["Nothing tests how far the two crystals would react in time, or whether this interface could be grown. Other faces, endings or oxygen contents can give very different values."], "caution": "Some of these results are doubtful; see the notes after them.", "substrate": {"formula": "SrRuO3", "space_group": "Pnma", "lattice_lengths_A": [5.531, 7.848, 5.568], "face": "(101)", "cells_in_the_ending": 1, "outer_planes_before_relaxing": "Ru₄O₄, O₄ at 0.5 Å, Sr₄O₄ at 2.2 Å", "on_the_relaxed_bare_face": "each element's outermost atom lies at a depth of 0.0 Å for O, 0.3 Å for Ru and 1.9 Å for Sr", "bare_work_function_eV": 4.8}, "film": {"formula": "ScS", "space_group": "Fm-3m", "lattice_lengths_A": [5.205, 5.205, 5.205], "face": "(100)", "cells_in_the_ending": 1, "outer_planes_before_relaxing": "ScS, ScS at 2.6 Å", "on_the_relaxed_bare_face": "each element's outermost atom lies at a depth of 0.0 Å for S and 0.4 Å for Sc", "note": "The lattice lengths are the unstrained crystal's, and the bare levels the strained film's.", "bare_work_function_eV": 2.91}, "fit": "5 cells of ScS(100) on 1 of SrRuO₃(101), with [031] along [010], in 61.6 Å² and 110 atoms; the film is strained by −4.6% and −4.6% in the plane and +1.0% along its normal", "values": {"work_of_separation_J_per_m2": 3.94, "shortest_distance_across_A": 1.96, "contact_potential_eV": -1.89}, "standard_errors": {}, "definitions": {"work_of_separation_J_per_m2": "The energy to part the interface into two relaxed slabs, with the film still strained.", "shortest_distance_across_A": "The shortest distance between an atom of the substrate and one of the film.", "contact_potential_eV": "The film's work function less the substrate's, on the bare faces that join."}, "search": ["the learned potential PET-MAD, with D3's dispersion, relaxed 32 placings of 2 pairs of endings, and has a work of separation of 3.56 J/m² for this one", "SrRuO₃ ends, before relaxing and in one cell of its face, in Ru₄O₄, O₄ at 0.5 Å, Sr₄O₄ at 2.2 Å", "ScS ends, before relaxing and in one cell of its face, in ScS, ScS at 2.6 Å", "in the search, ferromagnetic SrRuO₃ kept its bulk's structure throughout"], "other_endings": [], "bonding": "shortest distance across 1.96 Å (Sc–O, the film's atom first); contacts within 1.17 times their covalent radii and 0.7 Å of both atoms' shortest: Sc–O 19.5 per nm² at 1.96–2.53 Å, S–Ru 1.6 per nm² at 2.44 Å, Sc–Ru 6.5 per nm² at 2.49–2.69 Å", "structure": {"cell_A": [[7.848, 0.0, 0.0], [0.0, 7.849, 0.0], [0.0, 0.0, 38.4]], "symbols": "Sr Sr O O O O Sr Sr O O O O Ru Ru Ru Ru O O O O Sr Sr O O O O Sr Sr O O O O Ru Ru Ru Ru O O O O Sr Sr O O O O Sr Sr O O O O Ru Ru Ru Ru O O O O Sc S Sc S Sc S Sc S Sc S Sc S Sc S Sc S Sc S Sc S Sc S Sc S Sc S Sc S Sc S Sc S Sc S Sc S Sc S Sc S Sc S Sc S Sc S Sc S Sc S", "substrate_atoms": 60, "positions_from_the_learned_potential_A": [[5.89, 1.97, 7.43], [5.89, 5.92, 7.45], [4.15, 0.16, 7.53], [7.62, 0.16, 7.53], [3.7, 3.63, 7.53], [0.23, 3.63, 7.53], [1.96, 5.72, 7.6], [1.96, 1.82, 7.63], [1.96, 7.59, 9.26], [4.15, 5.83, 9.26], [7.62, 5.83, 9.26], [5.89, 3.64, 9.29], [0.0, 7.8, 9.49], [0.0, 3.87, 9.49], [3.92, 3.87, 9.49], [3.92, 7.8, 9.49], [1.96, 4.11, 9.69], [3.7, 1.91, 9.72], [0.23, 1.91, 9.72], [5.89, 0.15, 9.72], [5.89, 5.92, 11.35], [5.89, 2.02, 11.38], [4.15, 4.11, 11.45], [7.62, 4.11, 11.45], [3.7, 7.58, 11.45], [0.23, 7.58, 11.45], [1.96, 1.82, 11.53], [1.96, 5.77, 11.55], [1.96, 3.69, 13.18], [4.15, 1.94, 13.19], [7.62, 1.94, 13.19], [5.89, 7.59, 13.21], [0.0, 3.9, 13.41], [0.0, 7.82, 13.41], [3.92, 7.82, 13.41], [3.92, 3.9, 13.41], [1.96, 0.21, 13.62], [3.7, 5.86, 13.64], [0.23, 5.86, 13.64], [5.89, 4.1, 13.65], [5.89, 2.02, 15.28], [5.89, 5.97, 15.3], [4.15, 0.22, 15.38], [7.62, 0.22, 15.38], [3.7, 3.68, 15.38], [0.23, 3.68, 15.38], [1.96, 5.77, 15.45], [1.96, 1.88, 15.48], [1.96, 7.64, 17.11], [4.15, 5.89, 17.11], [7.62, 5.89, 17.11], [5.89, 3.69, 17.14], [0.0, 0.0, 17.34], [0.0, 3.92, 17.34], [3.92, 3.92, 17.34], [3.92, 0.0, 17.34], [1.96, 4.16, 17.54], [3.7, 1.96, 17.57], [0.23, 1.96, 17.57], [5.89, 0.2, 17.57], [3.86, 7.71, 30.55], [3.08, 5.36, 30.97], [3.08, 5.36, 28.23], [3.86, 7.71, 28.08], [3.86, 7.72, 25.53], [3.08, 5.36, 25.53], [3.13, 5.31, 22.67], [3.85, 7.7, 22.91], [3.93, 7.76, 20.25], [3.45, 5.27, 20.14], [5.43, 4.57, 30.55], [4.64, 2.22, 30.97], [4.65, 2.22, 28.23], [5.43, 4.57, 28.08], [5.43, 4.58, 25.53], [4.65, 2.22, 25.53], [4.6, 2.24, 22.89], [5.51, 4.57, 22.93], [5.8, 5.84, 18.4], [4.43, 2.34, 20.4], [0.72, 6.14, 30.55], [7.78, 3.79, 30.97], [7.79, 3.79, 28.23], [0.72, 6.14, 28.08], [0.72, 6.15, 25.53], [7.79, 3.79, 25.53], [7.77, 3.79, 22.11], [0.73, 6.05, 22.91], [1.71, 6.14, 18.51], [7.69, 4.02, 19.72], [2.29, 3.0, 30.55], [1.51, 0.65, 30.97], [1.51, 0.65, 28.23], [2.29, 3.0, 28.08], [2.29, 3.01, 25.53], [1.51, 0.66, 25.53], [1.47, 0.6, 22.76], [2.19, 3.01, 22.9], [2.13, 2.45, 18.78], [1.45, 0.41, 20.21], [7.0, 1.43, 30.55], [6.21, 6.93, 30.97], [6.22, 6.93, 28.23], [7.0, 1.43, 28.08], [7.0, 1.44, 25.53], [6.22, 6.93, 25.53], [6.25, 6.97, 22.85], [7.01, 1.53, 22.93], [6.09, 2.05, 18.51], [6.35, 7.23, 20.38]], "relaxed_positions_A": [[5.89, 1.97, 7.43], [5.89, 5.92, 7.45], [4.15, 0.16, 7.53], [7.62, 0.16, 7.53], [3.7, 3.63, 7.53], [0.23, 3.63, 7.53], [1.96, 5.72, 7.6], [1.96, 1.82, 7.63], [1.96, 7.59, 9.26], [4.15, 5.83, 9.26], [7.62, 5.83, 9.26], [5.89, 3.64, 9.29], [0.0, 7.8, 9.49], [0.0, 3.87, 9.49], [3.92, 3.87, 9.49], [3.92, 7.8, 9.49], [1.96, 4.11, 9.69], [3.7, 1.91, 9.72], [0.23, 1.91, 9.72], [5.89, 0.15, 9.72], [5.89, 5.92, 11.35], [5.89, 2.02, 11.38], [4.15, 4.11, 11.45], [7.62, 4.11, 11.45], [3.7, 7.58, 11.45], [0.23, 7.58, 11.45], [1.96, 1.82, 11.53], [1.96, 5.77, 11.55], [1.95, 3.74, 13.22], [4.1, 1.95, 13.11], [7.66, 1.95, 13.19], [5.89, 7.66, 13.15], [-0.01, 3.89, 13.45], [0.01, 7.84, 13.42], [3.92, 7.85, 13.4], [3.92, 3.9, 13.42], [1.95, 0.16, 13.6], [3.74, 5.87, 13.63], [0.18, 5.86, 13.66], [5.88, 4.09, 13.66], [5.82, 2.05, 15.3], [5.87, 6.11, 15.18], [4.11, 0.23, 15.24], [7.6, 0.28, 15.39], [3.67, 3.59, 15.39], [0.22, 3.65, 15.46], [1.99, 5.71, 15.37], [1.92, 1.79, 15.48], [1.91, 7.33, 17.25], [4.36, 5.92, 17.14], [7.25, 5.88, 17.23], [5.83, 3.42, 17.56], [-0.1, 0.0, 17.42], [-0.01, 3.92, 17.5], [3.86, 3.93, 17.38], [3.85, -0.02, 17.65], [1.94, 4.49, 17.65], [3.3, 1.93, 17.59], [0.48, 1.93, 17.85], [5.76, 0.57, 17.45], [3.92, 7.7, 30.65], [3.13, 5.35, 31.07], [3.14, 5.35, 28.33], [3.92, 7.7, 28.18], [3.92, 7.71, 25.63], [3.14, 5.35, 25.63], [3.17, 5.32, 22.63], [3.94, 7.68, 22.96], [3.95, 7.75, 20.14], [3.42, 5.24, 20.17], [5.49, 4.56, 30.65], [4.7, 2.21, 31.07], [4.71, 2.21, 28.33], [5.49, 4.56, 28.18], [5.49, 4.57, 25.63], [4.71, 2.21, 25.63], [4.68, 2.23, 22.85], [5.54, 4.59, 23.02], [5.75, 5.44, 18.51], [4.51, 2.34, 20.43], [0.78, 6.13, 30.65], [7.84, 3.78, 31.07], [7.85, 3.78, 28.33], [0.78, 6.13, 28.18], [0.78, 6.14, 25.63], [7.85, 3.78, 25.63], [7.82, 3.78, 22.36], [0.8, 6.08, 23.0], [1.41, 6.13, 18.74], [7.75, 4.05, 19.94], [2.35, 2.99, 30.65], [1.57, 0.64, 31.07], [1.57, 0.64, 28.33], [2.35, 2.99, 28.18], [2.35, 3.0, 25.63], [1.57, 0.64, 25.63], [1.56, 0.62, 22.82], [2.29, 3.01, 23.01], [2.07, 2.64, 18.94], [1.53, 0.52, 20.38], [7.06, 1.42, 30.65], [6.27, 6.92, 31.07], [6.28, 6.92, 28.33], [7.06, 1.42, 28.18], [7.06, 1.43, 25.63], [6.28, 6.92, 25.63], [6.33, 6.95, 22.65], [7.06, 1.47, 23.02], [6.41, 1.9, 18.78], [6.46, 7.26, 20.2]], "largest_force_eV_per_A": 0.063}, "notes_on_the_results": {"warnings": ["The joined cell has rearranged, moving an atom of Sc in ScS by 2.1 Å, and another search could end elsewhere."]}, "run_times": ["structure search with the learned potential PET-MAD and D3 (110 atoms): 219 s on 16 vCPUs (AMD EPYC).", "r²SCAN+rVV10 relaxation of a slab in our DFT code, 3 runs (50 to 110 atoms): 32 to 904 s each on 16 vCPUs (AMD EPYC).", "r²SCAN+rVV10 single point of a slab in our DFT code, 3 runs (50 to 110 atoms): 25 to 398 s each on 16 vCPUs (AMD EPYC)."]}